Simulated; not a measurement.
{"formula": "PdAu6In", "space_group": "Amm2", "property": "relaxed structure and formation energy", "method": {"name": "r²SCAN", "program": "dft", "known_error": "On alloys and other crystals with few anions or none in our tests, it missed measured formation enthalpies by 0.05 eV per atom and volumes by 1.5% on average. Its competing phases and elements may have used any of our builds. Put on one zero, their energies agreed within 0.13 meV per atom in nine of ten, but about one magnetic run in fifty ended in another state."}, "notes": ["A learned potential took the relaxation's first steps, and DFT finished it. No distortion of lower symmetry was looked for, except any that an order of spins or orbitals brings, so the crystal may be unstable against one.", "The values with spin–orbit coupling rest on a further run, with no atom moved. All the others leave it out.", "The hull is built from a list of measured and predicted phases of these elements, in the same method. Most of those were relaxed by a learned potential and then loosely by DFT, which in a few left the potential's cell as it was.", "In our tests the cohesive energies of 22 transition metals missed by 0.4 eV per atom on average, and a compound carries its elements' errors in proportion.", "The states at the Fermi level are averaged over about 0.1 eV.", "A label such as Au1 counts that element's sites, in the structure's order.", "The formation energy is relative to fcc Pd (ferromagnetic in r²SCAN, unlike the real metal; the moments lower that metal by about 10 meV per Pd atom), fcc Au and tetragonal In.", "Our list of phases has no other structure of this formula, so none was compared."], "values": {"formation_energy_eV_per_atom": -0.135, "energy_above_hull_meV_per_atom": 22, "cohesive_energy_eV_per_atom": 3.51, "band_gap_eV": 0.0, "states_at_fermi_level_per_eV_per_atom": 0.33, "unenhanced_sommerfeld_coefficient_mJ_per_K2_per_mol_of_atoms": 0.77, "density_g_per_cm3": 16.61, "volume_Å3_per_atom": 17.54, "magnetic_order": "none", "formation_energy_with_spin_orbit_eV_per_atom": -0.136, "band_gap_with_spin_orbit_eV": 0.0, "states_at_fermi_level_with_spin_orbit_per_eV_per_atom": 0.34, "dimensions_of_bonding": 3, "is_polar": true, "nearest_neighbours_Å": {"Au–Au": 2.83, "Pd–In": 2.87}, "neighbours": {"Pd": "2 In at 2.87 Å and 10 Au at 2.89 to 2.94 Å [anticuboctahedron]", "Au1": "10 Au (4 at 2.87, 2 at 2.92 and 4 at 2.96 Å) and 2 Pd at 2.92 Å [anticuboctahedron]", "Au2": "10 Au at 2.87 to 2.95 Å and 2 In at 2.94 Å [anticuboctahedron]", "Au3": "8 Au at 2.87 to 2.96 Å, 2 In at 2.89 and 2.90 Å and 2 Pd at 2.89 and 2.90 Å [anticuboctahedron]", "Au4": "8 Au at 2.83 to 2.94 Å, 2 Pd at 2.94 Å and 2 In at 2.96 Å [anticuboctahedron]", "In": "2 Pd at 2.87 Å and 10 Au at 2.89 to 2.96 Å [anticuboctahedron]"}, "lowest_mixture_of_other_formulas": [{"formula": "PdAu3In", "space_group": "Cmcm", "share_of_atoms": 0.625, "formation_energy_eV_per_atom": -0.251, "structure_is_from": "Alexandria"}, {"formula": "Au", "share_of_atoms": 0.375}], "energy_above_that_mixture_meV_per_atom": 22}, "structure": {"cell": {"a": 4.858, "b": 5.741, "c": 10.06}, "sites": [["Pd", "2a", 0, 0, 0], ["Au", "2b", 0.5, 0, 0.1619], ["Au", "2b", 0.5, 0, 0.6638], ["Au", "4d", 0, 0.25, 0.2494], ["Au", "4e", 0.5, 0.2468, 0.9139], ["In", "2a", 0, 0, 0.4984]], "relaxed_in": "r²SCAN", "before_relaxation": {"source": "a calculated one from the Alexandria database", "space_group": "Amm2", "cell": {"a": 4.855, "b": 5.825, "c": 10.216}, "sites": [["Pd", "2a", 0, 0, 0], ["Au", "2b", 0.5, 0, 0.1623], ["Au", "2b", 0.5, 0, 0.6648], ["Au", "4d", 0, 0.2498, 0.2493], ["Au", "4e", 0.5, 0.2462, 0.9144], ["In", "2a", 0, 0, 0.4984]]}}, "notes_on_the_results": {"notes": ["The relaxed crystal is itself among the listed phases, one from Alexandria.", "No lower state came from starting with parallel or opposed spins."]}, "run_times": {"relaxation_and_ground_state": ["The learned potential PET-MAD, first guess at the structure, which DFT may not use (8 atoms): 10 s on 4 vCPUs (Intel Xeon).", "r²SCAN single point, 9 runs (8 atoms): from 12 s (252 k-points, light settings) to 32 s (640 k-points) on 4 vCPUs (AMD EPYC), summing to 2.9 min.", "r²SCAN single point, 5 runs (16 atoms, spin-polarised, light settings): from 17 s (120 k-points) to 28 s (128 k-points) on 16 vCPUs (AMD EPYC), summing to 1.8 min.", "r²SCAN relaxation, 2 runs (8 atoms): 12 s (256 k-points, 7 steps) and 21 s (640 k-points, 5 steps) on 16 vCPUs (AMD EPYC).", "r²SCAN single point with band energies (8 atoms, 336 k-points, bands at 266 k-points): 21 s on 16 vCPUs (AMD EPYC).", "r²SCAN single point with density of states (8 atoms, 150 k-points, 1,200-point k-mesh for the density of states): 42 s on 4 vCPUs (AMD EPYC).", "r²SCAN+SOC single point with density of states (8 atoms, 150 k-points, 1,200-point k-mesh for the density of states): 41 s on 16 vCPUs (AMD EPYC).", "Together these used 68 vCPU-minutes."]}}